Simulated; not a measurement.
{"formula": "Y9Mg5Pt4", "space_group": "P4/mmm", "property": "relaxed structure and formation energy", "method": {"name": "r²SCAN", "program": "our DFT code", "known_error": "On alloys and other crystals with few anions or none in our tests, it missed measured formation enthalpies by 0.05 eV per atom and volumes by 1.5% on average. Its competing phases and elements may have used any of our builds. Put on one zero, their energies agreed within 0.13 meV per atom in nine of ten, but about one magnetic run in fifty ended in another state."}, "notes": ["A learned potential took the relaxation's first steps, and DFT finished it. No distortion of lower symmetry was looked for, except any that an order of spins or orbitals brings, so the crystal may be unstable against one.", "The values with spin–orbit coupling rest on a further run, with no atom moved. All the others leave it out. In our tests on six compounds, our DFT code and VASP differed by 0.01 eV per atom on average in the coupling's effect on the formation energy.", "The hull is built from a list of measured and predicted phases of these elements, in the same method. Most of those were relaxed by a learned potential and then loosely by DFT, which in a few left the potential's cell as it was.", "In our tests the cohesive energies of 22 transition metals missed by 0.4 eV per atom on average, and a compound carries its elements' errors in proportion.", "The states at the Fermi level are averaged over about 0.1 eV.", "A label such as Y1 counts that element's sites, in the structure's order.", "The formation energy is relative to hcp Y (ferromagnetic in r²SCAN, unlike the real metal; the moments lower that metal by about 40 meV per Y atom), hcp Mg and fcc Pt.", "Our list of phases has no other structure of this formula, so none was compared."], "structure": {"cell": {"a": 11.009, "c": 3.77}, "sites": [["Y", "1a", 0, 0, 0], ["Y", "4k", 0.3274, 0.3274, 0.5], ["Y", "4m", 0.2782, 0, 0.5], ["Mg", "1c", 0.5, 0.5, 0], ["Mg", "4n", 0.1441, 0.5, 0], ["Pt", "4j", 0.1926, 0.1926, 0]], "relaxed_in": "r²SCAN", "before_relaxation": {"source": "a guess, made by putting other elements into another crystal's structure, and relaxing or resizing it with learned potentials", "space_group": "P4/mmm", "cell": {"a": 11.094, "c": 3.708}, "sites": [["Y", "1a", 0, 0, 0], ["Y", "4k", 0.3262, 0.3262, 0.5], ["Y", "4m", 0.2818, 0, 0.5], ["Mg", "1c", 0.5, 0.5, 0], ["Mg", "4n", 0.1452, 0.5, 0], ["Pt", "4j", 0.1887, 0.1887, 0]]}}, "values": {"formation_energy_eV_per_atom": -0.709, "energy_above_hull_meV_per_atom": 4, "cohesive_energy_eV_per_atom": 4.51, "band_gap_eV": 0.0, "states_at_fermi_level_per_eV_per_atom": 0.75, "unenhanced_sommerfeld_coefficient_mJ_per_K2_per_mol_of_atoms": 1.77, "density_g_per_cm3": 6.19, "volume_Å3_per_atom": 25.38, "magnetic_order": "none", "formation_energy_with_spin_orbit_eV_per_atom": -0.699, "band_gap_with_spin_orbit_eV": 0.0, "states_at_fermi_level_with_spin_orbit_per_eV_per_atom": 0.71, "dimensions_of_bonding": 3, "is_polar": false, "nearest_neighbours_Å": {"Y–Pt": 2.82, "Mg–Mg": 3.17, "Y–Mg": 3.28}, "neighbours": {"Y1": "4 Pt at 3.00 Å and 10 Y (8 at 3.60 and 2 at 3.77 Å)", "Y2": "2 Pt at 2.82 Å (84° apart), 6 Mg (2 at 3.28 and 4 at 3.35 Å) and 2 Y at 3.64 Å", "Y3": "4 Pt at 2.99 Å, 4 Mg at 3.47 Å and 4 Y (2 at 3.60 and 2 at 3.64 Å)", "Mg1": "8 Y at 3.28 Å", "Mg2": "1 Mg at 3.17 Å, 8 Y (4 at 3.35 and 4 at 3.47 Å) and 2 Pt at 3.43 Å", "Pt": "7 Y (2 at 2.82, 4 at 2.99 and 1 at 3.00 Å) and 2 Mg at 3.43 Å"}, "shortest_distances_of_other_pairs_Å": {"Pt–Pt": 3.77}, "lowest_mixture_of_other_formulas": [{"formula": "Y5Mg4Pt2", "space_group": "Pbam", "share_of_atoms": 0.733, "formation_energy_eV_per_atom": -0.608, "structure_is_by_analogy": true}, {"formula": "Y2Pt", "space_group": "Pnma", "share_of_atoms": 0.233, "formation_energy_eV_per_atom": -0.998, "structure_is_from": "the Materials Project"}, {"formula": "YMgPt", "space_group": "Pnma", "share_of_atoms": 0.033, "formation_energy_eV_per_atom": -1.016, "structure_is_from": "our own calculations"}], "energy_above_that_mixture_meV_per_atom": 4}, "notes_on_the_results": {"notes": ["The relaxed crystal is itself among the listed phases, one built by analogy with a form of Tb₉Mg₅Ni₄.", "No lower state came from starting with parallel spins."]}, "run_times": {"relaxation_and_ground_state": ["The learned potential PET-MAD, first guess at the structure, which DFT may not use (18 atoms): 10 s on 4 vCPUs (Intel Xeon).", "Our DFT code, r²SCAN single point, 4 runs (18 atoms): from 16 s (80 k-points, light settings) to 32 s (80 k-points, spin-polarised, light settings) on 4 vCPUs (AMD EPYC), summing to 99 s.", "Our DFT code, r²SCAN single point (18 atoms, 224 k-points): 12 s on 16 vCPUs (AMD EPYC).", "Our DFT code, r²SCAN relaxation (18 atoms, 80 k-points, 4 steps): 12 s on 16 vCPUs (AMD EPYC).", "Our DFT code, r²SCAN single point with band energies (18 atoms, 108 k-points, bands at 78 k-points): 18 s on 16 vCPUs (AMD EPYC).", "Our DFT code, r²SCAN single point with density of states (18 atoms, 72 k-points, 576-point k-mesh for the density of states): 17 s on 16 vCPUs (AMD EPYC).", "Our DFT code, r²SCAN+SOC single point with density of states (18 atoms, 72 k-points, 576-point k-mesh for the density of states): 54 s on 16 vCPUs (AMD EPYC).", "Together these used 37 vCPU-minutes."]}}